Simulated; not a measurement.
{"material": "amorphous Si₈₃Ca₁₇ oxynitride with 47% N", "family": "silicate glasses and oxynitrides", "design": {"base": "Si", "second": "Ca", "second_percent": 17, "third": null, "third_percent": 0, "fourth": null, "fourth_percent": 0, "nitrogen": 47}, "nominal_atomic_percent": {"Ca": 6.85, "N": 28.06, "O": 31.64, "Si": 33.44}, "method": "One cell of this glass, which learned potentials quenched from the melt and DFT then relaxed. One cell's values scatter about the glass's. Springs kept the hot anions from pairing. So fast a quench leaves more disorder than a real glass has, and the composition may really crystallise or unmix. VASP then calculated the cells in r²SCAN+rVV10 at one k-point, without spin. A cell counts as relaxed if no force is over 0.15 eV/Å. A learned potential proposes how the ions follow a strain or a field, and directions in which it slides are pinned. That can leave one cell's modulus a fifth too high. The moduli are Voigt's averages, an upper bound. Neighbours are counted within 1.32 times the cation's usual distance to its three nearest anions, and their means are over the cations. The mean bond length averages each kind of bond's median. The formation energy is from the elements' crystals and molecules, whose runs had their own cutoff and k-meshes, with no correction. The electrons' responses are plain r²SCAN's. The spectrum is of independent electrons on a finer mesh, with the empty bands raised by HSE06's shift. Tauc's line is fitted where α is 30,000 to 200,000 per cm, and no gap is given where it ends well below the cells' lowest transitions. The index is at 633 nm, from ε∞ in a finite field, with that spectrum's dispersion.", "check_against_measurements": {"summary": "Against measurements on dense films and bulk glasses of oxides and oxynitrides, this method's mean error, and its root-mean-square error in a change, were: density 1% low and 5% (45 cases); Young's modulus 18% low and 21% (29 cases); index 1% high and 3% (34 cases); dielectric constant κ 3% low and 37% (76 cases); Tauc gap 13% low and 23% (31 cases, and 1 with no value). Over amorphous materials of all sorts, they were 1% high and 2% for 50 bond lengths, and 1% high and 13% for 53 coordination numbers. No formation energy or thermal conductivity was compared.", "properties": {"density": {"bar": "met", "least_change_taken_as_resolved": "12%"}, "Young's modulus": {"bar": "missed, with an error in a change of 21% (23% among films), against a bar of 11% and 64% for predicting no change", "least_change_taken_as_resolved": "26%"}, "refractive index": {"bar": "missed, with an error in a change of 4.1% among films, against a bar of 3.5% and 19% for predicting no change", "least_change_taken_as_resolved": "7%"}, "dielectric constant κ": {"bar": "missed, with an error in a change of 37% (45% among films), against a bar of 15% and 90% for predicting no change", "least_change_taken_as_resolved": "57%"}, "Tauc gap": {"bar": "missed, with an error in a change of 23%, against a bar of 9% and 39% for predicting no change", "least_change_taken_as_resolved": "26%"}, "mean bond length": {"bar": "missed, with an error in a change of 2.7% among films, against a bar of 2% and 22% for predicting no change", "least_change_taken_as_resolved": "4%"}, "mean coordination number": {"bar": "missed, with an error in a change of 13% (15% among films), against a bar of 10% and 69% for predicting no change", "least_change_taken_as_resolved": "17%"}}}, "atoms_in_the_cell": {"Ca": 7, "N": 28, "O": 31, "Si": 33}, "density_g_per_cm3": 2.83, "youngs_modulus_gpa": 136.582, "mean_coordination": 4.325, "mean_bond_length_angstrom": 1.878, "formation_energy_ev_per_atom": -2.084, "static_dielectric_constant": 9.666, "refractive_index": 1.799, "tauc_gap_ev": 4.686, "bulk_modulus_gpa": 94.985, "shear_modulus_gpa": 54.184, "electronic_dielectric_constant": 3.161, "hse06_gap_between_levels_at_gamma_ev": 3.896, "failures": [], "structure_from_the_learned_potential": {"cubic_cell_side_angstrom": 10.707, "positions_angstrom": {"Ca": [[1.977, 10.429, 0.134], [5.669, 9.763, 7.136], [2.44, 1.413, 4.147], [3.379, 4.761, 7.029], [10.478, 9.003, 2.229], [2.532, 5.757, 10.105], [0.075, 4.005, 6.091]], "N": [[4.526, 4.705, 3.176], [6.243, 8.091, 1.038], [6.796, 8.064, 5.832], [7.351, 9.854, 3.359], [5.953, 0.748, 1.991], [1.1, 8.085, 5.755], [4.822, 8.531, 8.979], [4.119, 6.948, 1.459], [9.216, 1.758, 3.974], [10.076, 5.328, 1.443], [4.123, 3.743, 9.191], [10.393, 9.888, 10.241], [9.193, 4.516, 4.174], [9.65, 3.637, 8.352], [5.648, 5.923, 10.096], [5.607, 1.305, 9.796], [1.942, 8.858, 9.105], [5.31, 0.673, 4.897], [2.14, 5.034, 1.831], [8.905, 7.707, 0.971], [4.571, 9.269, 3.046], [6.665, 3.409, 3.414], [0.655, 1.834, 8.626], [9.059, 0.94, 1.416], [7.605, 10.106, 0.257], [8.487, 1.174, 9.113], [2.82, 7.118, 3.815], [6.964, 3.629, 8.934]], "O": [[1.905, 2.355, 6.149], [10.434, 10.332, 5.328], [3.094, 6.591, 8.168], [0.87, 3.869, 10.525], [2.028, 9.0, 2.035], [9.651, 1.691, 6.595], [1.68, 10.599, 6.856], [1.652, 5.31, 5.384], [0.107, 6.696, 3.665], [10.129, 8.774, 7.681], [3.56, 1.551, 0.319], [8.662, 5.552, 9.858], [4.955, 3.258, 5.639], [2.583, 9.856, 4.542], [7.36, 7.892, 9.31], [7.972, 10.49, 5.782], [7.475, 2.662, 5.604], [6.689, 5.576, 1.871], [5.796, 6.355, 7.606], [0.081, 7.073, 9.864], [6.226, 1.428, 7.36], [3.557, 8.81, 6.782], [0.71, 0.521, 2.772], [3.23, 1.308, 8.34], [5.633, 3.579, 0.686], [8.147, 5.627, 7.161], [0.3, 2.95, 2.239], [9.209, 8.269, 4.976], [6.276, 5.484, 5.245], [4.264, 9.903, 0.532], [1.45, 4.485, 8.079]], "Si": [[5.597, 4.249, 9.837], [3.32, 5.9, 2.619], [5.677, 10.531, 3.493], [0.564, 3.563, 8.978], [0.765, 4.277, 1.399], [9.691, 1.918, 8.188], [9.589, 6.448, 0.154], [8.3, 4.692, 8.54], [9.056, 0.158, 10.471], [4.049, 2.113, 9.497], [2.242, 9.328, 6.05], [7.568, 0.076, 1.848], [3.296, 8.17, 8.378], [5.852, 7.248, 8.988], [9.244, 0.728, 5.362], [10.311, 8.825, 6.06], [2.96, 8.782, 3.326], [1.435, 6.735, 4.729], [6.89, 1.882, 8.843], [5.557, 4.287, 4.484], [5.89, 4.185, 2.142], [5.011, 0.671, 0.564], [4.727, 8.626, 1.46], [9.839, 5.539, 3.098], [5.994, 1.918, 5.795], [8.175, 3.16, 4.178], [6.867, 6.48, 6.395], [7.631, 8.426, 0.157], [0.275, 8.654, 9.176], [5.737, 6.516, 0.964], [7.746, 9.049, 4.897], [10.209, 1.544, 2.551], [1.858, 1.384, 7.449]]}}, "structure_relaxed_by_dft": {"cubic_cell_side_angstrom": 10.713, "positions_angstrom": {"Ca": [[1.996, 10.424, 0.143], [5.685, 9.773, 7.136], [2.247, 1.357, 4.212], [3.327, 4.746, 6.995], [10.507, 8.986, 2.218], [2.569, 5.673, 10.078], [0.004, 4.054, 6.121]], "N": [[4.52, 4.704, 3.186], [6.255, 8.091, 1.034], [6.802, 8.065, 5.831], [7.358, 9.868, 3.368], [5.944, 0.737, 1.992], [1.095, 8.107, 5.758], [4.835, 8.532, 8.968], [4.139, 6.944, 1.481], [9.232, 1.782, 3.983], [10.106, 5.32, 1.433], [4.127, 3.748, 9.198], [10.416, 9.904, 10.265], [9.174, 4.549, 4.157], [9.651, 3.621, 8.368], [5.664, 5.926, 10.108], [5.616, 1.303, 9.802], [1.948, 8.895, 9.071], [5.335, 0.643, 4.929], [2.16, 5.039, 1.795], [8.912, 7.678, 1.002], [4.584, 9.261, 3.049], [6.652, 3.395, 3.421], [0.66, 1.824, 8.629], [9.038, 0.99, 1.406], [7.639, 10.097, 0.278], [8.491, 1.158, 9.117], [2.813, 7.109, 3.822], [6.978, 3.627, 8.952]], "O": [[1.888, 2.434, 6.185], [10.446, 10.364, 5.301], [3.102, 6.587, 8.166], [0.873, 3.819, 10.548], [2.048, 8.997, 2.03], [9.654, 1.698, 6.598], [1.712, 10.66, 6.788], [1.584, 5.33, 5.397], [0.094, 6.731, 3.643], [10.132, 8.833, 7.684], [3.554, 1.541, 0.305], [8.694, 5.556, 9.848], [4.961, 3.25, 5.658], [2.587, 9.846, 4.53], [7.382, 7.897, 9.325], [7.989, 10.488, 5.805], [7.484, 2.67, 5.61], [6.694, 5.571, 1.881], [5.834, 6.341, 7.625], [0.082, 7.107, 9.865], [6.237, 1.437, 7.368], [3.57, 8.821, 6.78], [0.66, 0.482, 2.742], [3.253, 1.32, 8.322], [5.633, 3.587, 0.691], [8.172, 5.603, 7.146], [0.329, 2.941, 2.272], [9.223, 8.288, 4.982], [6.268, 5.477, 5.253], [4.276, 9.9, 0.525], [1.442, 4.507, 8.128]], "Si": [[5.605, 4.255, 9.843], [3.317, 5.901, 2.62], [5.672, 10.532, 3.501], [0.555, 3.549, 8.997], [0.776, 4.264, 1.41], [9.699, 1.901, 8.194], [9.615, 6.445, 0.149], [8.309, 4.684, 8.546], [9.072, 0.167, 10.491], [4.06, 2.114, 9.497], [2.254, 9.335, 6.048], [7.566, 0.085, 1.856], [3.305, 8.172, 8.375], [5.869, 7.251, 8.997], [9.241, 0.743, 5.361], [10.32, 8.863, 6.06], [2.977, 8.767, 3.327], [1.412, 6.756, 4.723], [6.901, 1.879, 8.85], [5.547, 4.279, 4.491], [5.88, 4.182, 2.155], [5.016, 0.665, 0.557], [4.741, 8.622, 1.462], [9.792, 5.594, 3.071], [6.004, 1.916, 5.802], [8.173, 3.177, 4.176], [6.879, 6.475, 6.392], [7.652, 8.42, 0.171], [0.285, 8.681, 9.177], [5.748, 6.516, 0.974], [7.754, 9.057, 4.9], [10.194, 1.552, 2.542], [1.868, 1.415, 7.454]]}}, "run_times": ["melt and quench on the learned potential PET-MAD-S 1.6 (with VASP's single points, to correct its pressure), 6 runs (99 to 102 atoms): 4,799 to 7,822 s each on 4 vCPUs (AMD EPYC).", "r²SCAN+rVV10 relaxation in VASP, 6 runs (99 to 102 atoms): 370 to 871 s each on 16 vCPUs (AMD EPYC, Intel Xeon).", "r²SCAN response to a field in VASP, 4 runs (99 to 102 atoms): 1,213 to 2,561 s each on 16 vCPUs (AMD EPYC).", "r²SCAN+rVV10 force constants in VASP, 4 runs (99 to 102 atoms): 611 to 933 s each on 16 vCPUs (AMD EPYC).", "r²SCAN+rVV10 elastic constants in VASP, 6 runs (99 to 102 atoms): 631 to 1,368 s each on 16 vCPUs (AMD EPYC, Intel Xeon).", "HSE06 levels in VASP, 4 runs (99 to 102 atoms): 121 to 175 s each on 16 vCPUs (AMD EPYC).", "r²SCAN optical spectrum in VASP, 4 runs (99 to 102 atoms): 532 to 780 s each on 16 vCPUs (AMD EPYC)."]}